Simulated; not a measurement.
{"fragment": "IrO(CH2CHCH2)", "formula": "IrC3H5O", "face": "Ir(211)", "about": "Part of a network of reactions for the thermal atomic layer deposition of Ir on itself. The slab was cut from the crystal at rev-vdW-DF2's lattice (a = 3.859 Å), and is 8.5 Å thick, with its lowest 50% of atoms held. It has (111) terraces three atoms wide, between (100) steps. In rev-vdW-DF2's tests of this slab with Cl, CO and an adatom, a finer k-mesh than the energies' moved an energy of adsorption by up to 0.008 eV (0.4%), a wider cell (where the site was the same) by 0.009 eV (0.5%), and more held layers by 0.02 eV (1.2%), where the percentages are of those energies' mean size.", "method": "Plane-wave PAW DFT. rev-vdW-DF2 made the structures and vibrations, from starts that learned potentials proposed, and r²SCAN+rVV10, optB88-vdW and RPBE are single points on those structures. optB88-vdW is close kin to rev-vdW-DF2, so their agreement shows little, and RPBE has no dispersion, so it binds large fragments too weakly. A star marks what is adsorbed. Each fragment is alone in its cell on a clean face, where a film that grows is crowded and rough. Energies are electronic, with no zero-point energy unless they say so. The slab is Ir72, with its lowest 36 atoms held, in a cell of 1.09 nm² by 25 Å, with a dipole correction. Its k-mesh is 2×2 shifted for structures and 3×3 shifted for energies, which are extrapolated from a Gaussian smearing of 0.2 eV. Each energy had a search for lower electronic states. rev-vdW-DF2's also tested for a magnet, and the other methods have spin only where it found one. Free molecules and solids were relaxed in rev-vdW-DF2 too, in cells and meshes of their own, and each method has one cutoff for them and the slab. Atoms count as bonded within 1.22 times the sum of their covalent radii plus 0.1 Å, and hollows of different stacking aren't told apart. Wavenumbers are with the slab held still, so by the reduced mass the stretch of a bond to one of its atoms is too low, by up to about half where that atom is much the lighter.", "search": "The learned potential PET-MAD relaxed 112 starts, which were made by docking it at random sites. It then tried 96 changes to the lowest. Another learned potential relaxed 144 more starts. DFT relaxed 5 of the proposed structures.", "known_errors": ["Against 9 binding energies of H, O and small molecules on Ru, Rh and Ir, derived from measurements, the mean absolute error was 0.33 eV (29% of the mean size) in rev-vdW-DF2, 0.49 (43%) in r²SCAN+rVV10, 0.33 (29%) in optB88-vdW and 0.29 (25%) in RPBE. In rev-vdW-DF2, all of them were too strong. RPBE's error is mostly that of NH₃ and two alkanes, which it binds too weakly or not at all. In rev-vdW-DF2, 7 differences between them of over 0.2 eV (0.61 on average) were 25% off, and 100% had the right sign. So rev-vdW-DF2 missed our pass mark (0.2 eV and 25%, with differences under 50% off and 85% right in sign). Trends between faces are barely tested. No measured case had a halogen, a precursor or a large ligand, or was on Mo or a compound.", "In all 26 whole reactions that were checked against tabulated enthalpies (of metal halides, carbonyls and RuO₄), all four methods put the way from the gaseous precursor to the film too far uphill, by a mean 1.6 to 1.9 eV a molecule (47% to 57% of the mean size). Their spread doesn't show this error, and how it's shared among the steps is unknown.", "A random 75 early fragments were searched again, about three times as hard and from another seed. In rev-vdW-DF2 that found a state over 0.1 eV lower (3% of a mean formation energy) in 6 of them, by at most 0.8 eV. The larger ones among them had had about 50 to 65 starts on PET-MAD, where later ones have 112."], "first_starts_that_became_something_else_on_PET-MAD": {"Ir(CH2CHCH2)* + O*": 4, "IrHO(CH2CHCH)*": 2, "IrO(CH2CCH2)* + H*": 1, "IrO(CH2CHCH)* + H*": 1}, "formation_energy_eV": {"reaction": "Ir(solid) + 3 CH4(g) + H2O(g) → IrO(CH2CHCH2)* + 4.5 H2(g)", "rev-vdW-DF2": 2.03, "r²SCAN+rVV10": 2.11, "optB88-vdW": 2.01, "RPBE": 3.43, "range": "1.42 eV, 59% of their mean size (0.10 eV without RPBE)", "signs": "agree"}, "in_rev-vdW-DF2": {"bonded": "Ir to 5 Ir; C to 1 Ir; O to 1 Ir", "bonds_to_the_slab_Å": {"Ir1–Ir(s)": [2.64, 2.65, 2.7, 2.71, 2.73], "C2–Ir(s)": [2.13], "O10–Ir(s)": [1.91]}, "own_bonds_Å": {"Ir1–C5": 2.2, "C2–C5": 1.49, "Ir1–C7": 2.16, "C5–C7": 1.42, "Ir1–O10": 1.98}, "bader_charge_e": -0.39, "bader_charges_e": {"Ir1": 0.43, "C2": -0.15, "C5": -0.06, "C7": -0.1, "O10": -0.74}, "work_function_eV": {"clean": 5.53, "with_it": 5.05}, "d_band_centre_of_the_bonded_atoms_when_clean_eV": -2.1, "largest_move_of_a_slab_atom_Å": 0.12, "wavenumbers_cm-1": "74 98 107 122 145 168 189 371 385 408 446 507 583 617 766 874 928 938 961 1062 1139 1198 1306 1375 1451 2573 2958 3007 3018 3106", "poses_and_their_eV_above_it_on_the_structures_mesh": [["Ir to 5 Ir; C to 1 Ir; O to 1 Ir", 0.0], ["Ir to 5 Ir; C to 1 Ir (×2); O to 2 Ir", 0.04], ["Ir to 5 Ir; O to 2 Ir", 0.06], ["Ir to 5 Ir; C to 1 Ir (×2); O to 1 Ir", 0.15]], "structure_Å": "Ir1 0.00 0.00 0.84; C2 -2.74 0.34 1.88; H3 -3.65 1.01 1.97; H4 -2.86 -0.45 2.63; C5 -1.49 1.14 2.00; H6 -1.54 2.16 1.62; C7 -0.38 0.79 2.82; H8 0.34 1.57 3.08; H9 -0.44 -0.06 3.51; O10 0.20 -1.75 1.75; Ir(s) -1.00 0.98 -1.39; Ir(s) 1.15 -0.77 -1.41; Ir(s) 1.43 1.79 -0.61; Ir(s) -0.30 -2.58 0.10; Ir(s) -2.51 -0.75 0.07"}, "run_times": ["a search for a fragment's poses with the learned potential PET-MAD (82 atoms): 1,052 s on 16 vCPUs (Intel Xeon).", "relaxations with a learned potential, and not DFT (82 atoms): 33 s on one shared H100.", "rev-vdW-DF2 relaxation of a slab, 6 runs (72 to 82 atoms): 37 to 335 s each on 16 vCPUs (AMD EPYC, Intel Xeon).", "rev-vdW-DF2 single point on a slab, with a search for lower electronic states, 4 runs (72 to 82 atoms): 23 to 560 s each on 16 vCPUs (AMD EPYC, Intel Xeon).", "r²SCAN+rVV10 single point on a slab, with a search for lower electronic states, 2 runs (72 to 82 atoms): 120 to 302 s each on 16 vCPUs (AMD EPYC, Intel Xeon).", "optB88-vdW single point on a slab, with a search for lower electronic states, 2 runs (72 to 82 atoms): 48 to 63 s each on 16 vCPUs (AMD EPYC).", "RPBE single point on a slab, with a search for lower electronic states, 2 runs (72 to 82 atoms): 37 to 64 s each on 16 vCPUs (AMD EPYC).", "rev-vdW-DF2 force constants of an adsorbate by finite differences in the DFT code, 2 runs (82 atoms): 576 to 618 s each on 16 vCPUs (AMD EPYC)."]}